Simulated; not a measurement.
{"formula": "Ta10SeS3", "space_group": "P4mm", "property": "Bader charges", "method": {"name": "r²SCAN+rVV10, with Bader's analysis of the density", "program": "our DFT code", "known_error": "In our tests on over 100 crystals, our DFT code's and VASP's mean charges of an element differed by 0.01 e in the median, and by about 0.3 e at most, in perchlorates, where our DFT code's match a calculation with all the electrons."}, "notes": ["Sites are numbered by element in the order of the structure's list, and are given only where an element's atoms differ by 0.05 e or more.", "A Bader charge is not an oxidation state: in a salt it's usually smaller, and in an alloy it also counts how the atoms share the space.", "Our own script averages the atoms' charges, and gives any maximum of the density on a bond between two like atoms of a non-metal or metalloid to those atoms.", "Electrons between the atoms, as in an electride, count as an atom's unless the density has a maximum there.", "The values leave out spin–orbit coupling."], "values": {"mean_charges_e": {"Ta": 0.45, "Se": -0.94, "S": -1.17}, "charges_of_unlike_sites_e": {"Ta1": 0.21, "Ta2": 0.25, "Ta3": 0.82, "Ta4": 0.21, "Ta5": 0.8, "Ta6": 0.21, "Ta7": 0.82, "Ta8": 0.25, "Ta9": 0.26, "Ta10": 0.62}, "mean_basin_volumes_Å3": {"Ta": 16.4, "Se": 22.1, "S": 18.9}}, "structure": {"cell": {"a": 3.309, "c": 22.229}, "sites": [["Ta", "1a", 0, 0, 0], ["Ta", "1a", 0, 0, 0.1453], ["Ta", "1a", 0, 0, 0.4109], ["Ta", "1a", 0, 0, 0.5616], ["Ta", "1a", 0, 0, 0.7108], ["Ta", "1b", 0.5, 0.5, 0.0726], ["Ta", "1b", 0.5, 0.5, 0.2232], ["Ta", "1b", 0.5, 0.5, 0.4889], ["Ta", "1b", 0.5, 0.5, 0.634], ["Ta", "1b", 0.5, 0.5, 0.9252], ["Se", "1a", 0, 0, 0.8697], ["S", "1a", 0, 0, 0.2666], ["S", "1b", 0.5, 0.5, 0.3677], ["S", "1b", 0.5, 0.5, 0.7548]], "relaxed_in": "r²SCAN+rVV10", "starting_structure": "a calculated one from the Alexandria database"}, "ground_state": {"method": "r²SCAN+rVV10", "program": "our DFT code", "energy_above_hull_meV_per_atom": 30, "magnetic_order": "none"}, "run_times": {"this_property": ["Our DFT code, r²SCAN+rVV10 single point with Bader charges (14 atoms, 484 k-points): 25 s on 16 vCPUs (AMD EPYC)."]}}